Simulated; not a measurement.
{"formula": "Zn3BeTe4", "space_group": "I-42m", "property": "point defect", "of": {"defect": "Be vacancy"}, "method": {"name": "HSE06 supercell at one k-point, with the atoms held where r²SCAN+rVV10 left them after a search in PBEsol, and corrected for its size", "program": "VASP 6.6.1, with our DFT code for the band gap and the permittivities, and pydefect 0.10.1 for the correction"}, "notes": ["Charges from +4 to −2 were calculated, in a supercell of 48 atoms whose images lie 11.2 Å apart. There, at one mean-value k-point, away from Γ, VASP relaxed 30 defect structures with PBEsol, and then, with r²SCAN+rVV10, the best at each charge that the defect held. A relaxation stops, often at its first step in the second functional, once it is predicted to gain under 4 meV more in the first or 8 meV in the second, and that gain is counted. One that runs out of steps may have up to 50 meV left. The size correction (after Kumagai and Oba) uses a static permittivity of 9.8 to 9.9 by axis.", "At a charge of 0 or above, the vacancy's holes can bond the anions around it in many ways. So further starting structures brought those anions together, or moved one towards the empty site. The most promising new structures, if any, were also relaxed in r²SCAN+rVV10, and count where it finds them clearly lower. A still lower one isn't ruled out.", "The remaining notes are on the crystal's structure and ground state.", "The gap in r²SCAN+rVV10 is typically 20 to 30% too narrow, by our tests.", "With spin–orbit coupling a gap in r²SCAN+rVV10 is usually too narrow, so it needn't be nearer the real one than the gap without."], "caution": "Some of these results are doubtful; see the notes after them.", "values": {"host_band_gap_eV": 2.78, "stable_charges": [0, -1, -2], "further_charges_may_be_stable": true, "transition_levels": [{"charges": "0/-1", "above_valence_band_eV": null, "below_conduction_band_eV": null}, {"charges": "-1/-2", "above_valence_band_eV": null, "below_conduction_band_eV": null}]}, "structure": {"cell": {"a": 5.972, "c": 11.918}, "sites": [["Zn", "2a", 0, 0, 0], ["Zn", "4d", 0, 0.5, 0.25], ["Be", "2b", 0, 0, 0.5], ["Te", "8i", 0.2368, 0.2368, 0.3802]], "relaxed_in": "r²SCAN+rVV10", "starting_structure": "a calculated one from the Alexandria database"}, "ground_state": {"method": "r²SCAN+rVV10", "program": "our DFT code", "energy_above_hull_meV_per_atom": 6, "magnetic_order": "none"}, "notes_on_the_results": {"notes": ["VASP then ran HSE06 on five of the defect's structures and on the perfect cell, with the atoms held. Those are the states that were stable in r²SCAN or might become so, and the hybrid hasn't tested any other charge. The valence-band top is the perfect cell's highest level, moved by r²SCAN's step from its k-point to the true top, and the gap of 2.8 eV is HSE06's by our DFT code. These values leave out spin–orbit coupling, which narrows the ground state's gap by 0.27 eV.", "A carrier is widely spread in the hybrid. In so small a cell its exchange with itself and the size correction then make its level too deep, so that isn't settled. In our tests such acceptors came out 0.15 to 0.35 eV deeper than measured.", "A charge of +1 isn't counted, since its last carriers are probably the band's own, which only so small a cell holds near the defect.", "As the Fermi level rises through the gap, the defect's charge seems to go from +1 to 0, then −1, then −2. (+1/0) isn't settled, and came out 0.00 eV above the valence-band top and 2.78 eV below the conduction-band bottom. (0/−1) isn't settled, and came out 0.30 eV above the valence-band top and 2.48 eV below the conduction-band bottom. (−1/−2) isn't settled, and came out 0.73 eV above the valence-band top and 2.06 eV below the conduction-band bottom.", "Counting from the valence-band top, the study from r²SCAN+rVV10's energies, in the same gap, has (0/−1) at 0.20 eV; (−1/−2) at 0.58 eV.", "At a charge of −2, its 4 nearest Te (at first 2.46 Å away) move about 0.05 Å inwards. At a charge of −1, with one unpaired electron and 37% of the atoms' spin on two Te, its 4 nearest Te (at first 2.46 Å away) move about 0.05 Å inwards. At a charge of 0, its 4 nearest Te (at first 2.46 Å away) move about 0.05 Å inwards. At a charge of +1, with one unpaired electron and 44% of the atoms' spin on two Te, its 4 nearest Te (at first 2.46 Å away) move by up to 0.4 Å inwards, and two Te have formed a bond of 2.85 Å.", "At a charge of +1, 0 and −1 a carrier has a wide orbital, which in so small a cell gains up to 0.10 eV too much by exchange with itself, so it may be bound that much less.", "In r²SCAN another spin lay about as low at a charge of 0. The hybrid wasn't run with that spin, so such a charge may be more stable than it seems here.", "HSE06 often makes so wide a gap too narrow, by a few tenths of an eV or, in the widest, by over 2 eV, so levels may lie further from one edge or both than is given, and one just inside the true gap may be missed."], "on_the_method": {"known_error": "This sort of defect wasn't checked systematically, but donors' levels deeper than 0.1 eV were 0.3 eV from measured ones on average, and anion vacancies' 0.5 eV."}}, "run_times": {"this_property": ["Our DFT code, r²SCAN single point, 2 runs (8 atoms): 8 s (200 k-points) and 13 s (75 k-points) on 4 vCPUs.", "Our DFT code, r²SCAN single point with band energies, 2 runs (8 atoms, 75 k-points): 8 s (bands at 25 k-points) and 21 s (bands at 49 k-points) on 4 vCPUs.", "Our DFT code, HSE06 single point with band energies (8 atoms, 75 k-points, bands at 4 k-points): 79 s on 16 vCPUs (AMD EPYC).", "Our DFT code, r²SCAN single point with band energies (8 atoms, 5×5×5 k-mesh, bands at 4 k-points): 10 s on 4 vCPUs (AMD EPYC).", "Our DFT code, r²SCAN DFPT Γ-point phonons, permittivity and Born charges with their ground state (8 atoms, 75 k-points, 7×7×7 k-mesh for the density and further k-points of its own for the field's response): 51 s on 16 vCPUs (AMD EPYC).", "pydefect, finite-size charge corrections, 35 runs: 1 to 3 s each on 4 vCPUs, summing to 72 s.", "Its runs, timed or not, include those on the perfect crystal, and the semilocal search for the defect's structures."]}}